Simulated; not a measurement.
{"formula": "SrCuSF", "space_group": "P4/nmm", "property": "point defect", "of": {"defect": "Li on Sr's site"}, "method": {"name": "r²SCAN supercell at one k-point, searched from several starting structures in PBEsol, corrected for its size, and set against HSE06's band edges", "program": "VASP 6.6.1, with our DFT code for the band edges and the permittivity, and pydefect 0.10.1 for the correction", "known_error": "Twenty-four acceptors' levels were 0.26 eV from measured ones on average, and mostly too deep; formation energies were 0.5 eV off for Schottky and Frenkel pairs, nearly all in halides, and a like calculation of neutral oxygen vacancies was 0.8 eV off."}, "notes": ["Charges from +1 to −1 were calculated, in a supercell of 64 atoms whose images lie 11.1 Å apart. There, at one mean-value k-point, away from Γ, VASP relaxed eight defect structures with PBEsol, and then, with r²SCAN, the best at each charge that the defect held. A relaxation stops, often at its first step in the second functional, once it is predicted to gain under 4 meV more in the first or 8 meV in the second, and that gain is counted. One that runs out of steps may have up to 50 meV left. The size correction (after Kumagai and Oba) uses a static permittivity of 10.9 to 13.3 by axis.", "Only the nearest neighbours are listed, so longer bonds may be left out.", "The remaining notes are on the crystal's structure and ground state.", "r²SCAN puts Cu's and Ag's filled d levels too high, so such a compound's gap is typically 0.6 to 1.1 eV too narrow, and can close."], "caution": "Some of these results are doubtful; see the notes after them.", "values": {"stable_charges": null, "transition_levels": null, "formation_energy_with_fermi_level_at_valence_band_top_eV": null, "formation_energy_with_fermi_level_in_mid_gap_eV": null}, "structure": {"origin_choice": 2, "cell": {"a": 3.935, "c": 8.664}, "sites": [["Sr", "2c", 0.25, 0.25, 0.3308], ["Cu", "2a", 0.75, 0.25, 0], ["S", "2c", 0.25, 0.25, 0.8396], ["F", "2b", 0.75, 0.25, 0.5]], "relaxed_in": "r²SCAN", "starting_structure": "a calculated one from the Materials Project"}, "ground_state": {"method": "r²SCAN", "program": "our DFT code", "energy_above_hull_meV_per_atom": 0, "magnetic_order": "none"}, "notes_on_the_results": {"notes": ["The band edges are HSE06's, by our DFT code, 2.9 eV apart. Aligned by the mean electrostatic potential, HSE06's valence-band top lies 0.71 eV below r²SCAN's, and its conduction-band bottom 0.10 eV above r²SCAN's, whose gap is 2.06 eV with the supercell's settings. Unless it is said below, a deep level stays put while those edges move, so its depth changes by that edge's shift.", "The defect's levels aren't settled, since at a charge of +1 a run didn't finish or didn't settle.", "The study goes on without counting those runs of the defect, so none of the numbers below is settled. That leaves no calculated state at a charge of +1, though one there may be stable. It may lie far lower, so any formation energy below may be far too high, and any charge beyond those that were calculated is a guess. As the Fermi level rises through the gap, the defect's charge goes from 0 to −1. (0/−1) is shallow: no deeper state of its hole was found, and a hydrogen-like model with a calculated band mass of 1.6 free-electron masses binds it by roughly 0.14 eV.", "At a charge of −1, it has 4 F at 1.95 Å, where Sr had 4 F at 2.45 Å and 4 S at 3.15 Å (of which 4 S are now 3.84 Å away), and lies 1.1 Å off the site.", "Formation energy, not settled: −0.36 eV with the Fermi level in mid-gap (0.94 eV at the valence-band top and −1.79 eV at the conduction-band bottom), under the conditions of growth that favour the defect most, with chemical potentials, counted from the elements at 0 K, of −2.24 eV for Li and −4.56 eV for Sr, in equilibrium with solid CuS from the Materials Project and solid LiF from the Materials Project. Where the energy is below zero, the defect would form until it had moved the Fermi level.", "At a charge of +1 at least one starting structure didn't settle, or rearranged the whole cell, and is left out."]}, "run_times": {"this_property": ["Our DFT code, r²SCAN single point (8 atoms, 64 k-points): 7 s on 4 vCPUs (AMD EPYC).", "Our DFT code, HSE06 single point (8 atoms, 64 k-points): 14 s on 16 vCPUs (AMD EPYC).", "Our DFT code, r²SCAN single point with band energies (8 atoms, 128 k-points, bands at 4 k-points): 9 s on 4 vCPUs (AMD EPYC).", "Our DFT code, r²SCAN DFPT Γ-point phonons, permittivity and Born charges with their ground state (8 atoms, 100 k-points, further k-points of its own for the field's response): 30 s on 16 vCPUs (AMD EPYC).", "pydefect, finite-size charge corrections, 6 runs: 2 s each on 4 vCPUs, summing to 12 s.", "Its runs, timed or not, include those on the perfect crystal, and any on an element, but not those behind its hull of competing phases."]}}